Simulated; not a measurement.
{"formula": "LuMoO4Cl", "space_group": "P-1", "property": "lattice thermal conductivity", "of": {"temperature_K": 300}, "method": {"name": "the phonons' Boltzmann equation with three-phonon, four-phonon and isotope scattering, and wave-like tunnelling between branches, on forces from r²SCAN", "program": "The DFT code, phono3py 4.13 and FourPhonon 1.3, with our own scripts for the force constants", "known_error": "In our test of r²SCAN near 300 K on 44 crystals that are bonded in three dimensions, it lay typically 13% above single crystals' measured values and 50% above polycrystals', and one in ten was off by a factor of 2."}, "notes": ["The crystal is taken as perfectly ordered, and any mixing of its elements on one kind of site, as in a solid solution, would usually lower the conductivity, and greatly if their masses differ widely.", "The conductivity is a mean over directions, for the perfect lattice as it is at 0 K, whether or not that survives to this temperature.", "The force constants were fitted to the forces in 142 randomly displaced supercells, with Born charges found by perturbation theory with r²SCAN.", "The strongest bonds set the cubic forces' share, which says little of a loosely held atom.", "The carriers' medians are weighted by the heat that each mode carries, and that of the free path needn't be the product of the other two. These medians follow whichever modes still carry the heat, so more scattering can raise them.", "Branches are counted from the lowest at each wavevector.", "The phonons' mesh has 567 wavevectors, and a listed mode's share of the heat is that of all its equivalent wavevectors together. The modes nearest Γ also stand for the longer waves that the mesh misses, so their shares, and those of the lowest frequencies, depend on the mesh.", "Tunnelling between branches is in the conductivity, and is left out of the shares of the heat and of the medians.", "An element's sites are numbered in the order in which the structure lists them.", "Wavevectors q are in the reciprocal axes of the conventional cell.", "The remaining notes are on the crystal's structure and ground state.", "In a wide-gap oxide of Ti, V, Nb, Ta, Mo or W, the gap in r²SCAN is typically 0 to 15% below the measured edge of absorption, by our tests."], "structure": {"cell": {"a": 5.879, "b": 6.468, "c": 6.848, "alpha": 73.78, "beta": 77.56, "gamma": 70.9}, "sites": [["Lu", "2i", 0.2414, 0.2, 0.3693], ["Mo", "2i", 0.3799, 0.3554, 0.7667], ["O", "2i", 0.0941, 0.5207, 0.6954], ["O", "2i", 0.3537, 0.2483, 0.0318], ["O", "2i", 0.4206, 0.4774, 0.3011], ["O", "2i", 0.4789, 0.1325, 0.6281], ["Cl", "2i", 0.007, 0.0282, 0.7297]], "relaxed_in": "r²SCAN", "starting_structure": "a calculated one from the Materials Project"}, "values": {"conductivity_W_per_m_K": 2.7, "conductivity_by_axis_W_per_m_K": {"a": 2.6, "b": 2.9, "c": 2.6}, "principal_conductivities_W_per_m_K": [2.5, 2.6, 3.1], "isotopically_pure_conductivity_W_per_m_K": 2.8, "conductivity_in_100_nm_grains_W_per_m_K": 2.1, "conductivity_by_axis_within_one_100_nm_grain_W_per_m_K": {"a": 2.0, "b": 2.2, "c": 2.0}, "frequency_below_which_heat_is_carried_in_100_nm_grains_cm-1": {"50%": 54, "90%": 216}, "percent_of_heat_by_the_lowest_three_branches_in_100_nm_grains": 69, "lattice_thermal_diffusivity_mm2_per_s": 1.4, "isochoric_heat_capacity_MJ_per_m3_K": 1.95, "heat_carriers": {"median_free_path_nm": 22, "median_speed_km_per_s": 2.4, "median_lifetime_ps": 8.3, "percent_of_heat_capacity_that_carries_half_the_heat": 1.1}, "frequency_below_which_heat_is_carried_cm-1": {"50%": 44, "90%": 191}, "percent_of_heat_by_frequency_cm-1": {"0 to 50": 56, "50 to 100": 24, "100 to 150": 6, "150 to 200": 4, "200 to 250": 3, "250 to 300": 1, "300 to 350": 2, "over 350": 4}, "percent_of_heat_by_branch": {"1": 27, "2": 32, "3": 18, "4": 2, "5": 1, "6": 1, "7 to 42": 20}, "modes_that_carry_the_most_heat": [{"branch": 2, "at": "q = (0, 1/9, 0)", "equivalent_wavevectors": 2, "frequency_cm-1": 19, "speed_km_per_s": 3.7, "lifetime_ps": 43, "percent_of_heat": 2.4}, {"branch": 2, "at": "q = (1/9, 0, 0)", "equivalent_wavevectors": 2, "frequency_cm-1": 22, "speed_km_per_s": 3.4, "lifetime_ps": 39, "percent_of_heat": 2.0}, {"branch": 3, "at": "q = (0, 1/9, 0)", "equivalent_wavevectors": 2, "frequency_cm-1": 32, "speed_km_per_s": 5.1, "lifetime_ps": 18, "percent_of_heat": 1.9}, {"branch": 2, "at": "q = (0, 0, 1/7)", "equivalent_wavevectors": 2, "frequency_cm-1": 19, "speed_km_per_s": 2.6, "lifetime_ps": 55, "percent_of_heat": 1.8}, {"branch": 3, "at": "q = (1/9, 0, 0)", "equivalent_wavevectors": 2, "frequency_cm-1": 30, "speed_km_per_s": 4.4, "lifetime_ps": 19, "percent_of_heat": 1.7}, {"branch": 1, "at": "q = (0, 0, 1/7)", "equivalent_wavevectors": 2, "frequency_cm-1": 14, "speed_km_per_s": 2.2, "lifetime_ps": 64, "percent_of_heat": 1.5}, {"branch": 3, "at": "q = (1/9, 1/9, 0)", "equivalent_wavevectors": 2, "frequency_cm-1": 41, "speed_km_per_s": 5.1, "lifetime_ps": 13, "percent_of_heat": 1.4}, {"branch": 1, "at": "q = (0, 1/9, 0)", "equivalent_wavevectors": 2, "frequency_cm-1": 14, "speed_km_per_s": 2.4, "lifetime_ps": 59, "percent_of_heat": 1.4}], "heat_capacity_weighted_anharmonic_linewidth_percent_of_frequency": 2.8, "cubic_forces_at_classical_thermal_displacements_percent_of_harmonic": 14, "four_phonon_percent_of_heat_carrying_phonons_scattering": 14, "tunnelling_percent_of_conductivity": 10}, "ground_state": {"method": "r²SCAN", "program": "dft", "energy_above_hull_meV_per_atom": 0, "magnetic_order": "none"}, "notes_on_the_results": {"notes": ["The direction of the lowest principal value lies 34° from c.", "The conductivity would be 17% higher without four-phonon scattering, and 1% lower in the relaxation-time approximation.", "Our own correction for the longest sound waves, which phono3py's mesh samples poorly, gives 12% of the conductivity.", "The grains' walls are taken to scatter every phonon. The conductivity in grains includes 0.27 W/(m K) of tunnelling, which was calculated again with the walls' scattering added to the modes' widths. The values by axis within one grain include tunnelling.", "Tunnelling isn't calculated again for the mean values without four-phonon scattering and with one isotope of each element, but is held at 0.27 W/(m K).", "By the fitted force constants, the lowest optical mode at Γ is 63 cm⁻¹, with 42% of its kinetic energy on Cl, 37% on Lu and 17% on O (11% on O1); and the lowest mode of the waves that double the cell, at q = (0, 0, 1/2), is 40 cm⁻¹, with 50% of its kinetic energy on Lu, 20% on Mo, 16% on Cl and 15% on O. Under 40 cm⁻¹ the fit can be off by tens of cm⁻¹, and can hide a weak instability. A mode can be low because its atoms are heavy, so these shares needn't show which atom is held most loosely.", "A separate calculation of its harmonic spectrum, by frozen waves, found no imaginary mode at its own wavevectors."]}, "run_times": {"this_property": ["Drawing of randomly displaced supercells: 1 s on 4 vCPUs (AMD EPYC).", "r²SCAN single point, 68 runs: from 14 s (42 atoms, 4 k-points) to 30 s (56 atoms, 4 k-points) on 4 vCPUs (AMD EPYC), summing to 27 min.", "r²SCAN single point, 78 runs: from 11 s (42 atoms, 12 k-points) to 28 s (70 atoms, 2×2×2 k-mesh) on 16 vCPUs, summing to 20 min.", "r²SCAN DFPT permittivity and Born charges with their ground state (14 atoms, 48 k-points, further k-points of its own for the field's response): 19 s on 16 vCPUs (AMD EPYC).", "phono3py and FourPhonon, phonon Boltzmann transport with three-phonon scattering and randomly sampled four-phonon processes, after a fit of force constants to given forces (14 atoms, 567 three-phonon q-points): 12 min on 16 vCPUs (AMD EPYC).", "Together these used 10 vCPU-hours."]}}